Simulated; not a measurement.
{"reaction": "[VOF₂(H₂O)₃] + H⁺ + e⁻ ⇌ [VF₂(OH)(H₂O)₃]", "what": "Reduction of V(IV) with 2 × fluoride, at a net charge of 0, to V(III), with a proton for each electron", "ligand": {"name": "fluoride", "as_a_neutral_molecule": "HF", "SMILES_without_its_movable_protons,_and_with_its_donors_numbered": "[F-:1]"}, "about": "An equilibrium in water at 25 °C and infinite dilution, of the sort that decides what wet etches, cleans and polishes dissolve and keep in solution. A complex here has one central atom, and is given in its lowest form found, with whatever number of bound waters that has. Ions and ligands are crossed to fill series, so many of these species would really precipitate, polymerise or react further, or form too slowly to be seen, and none of that is considered.", "series": ["Reduction of M(IV) with 2 × fluoride, at a net charge of 0, to M(III), with a proton for each electron", "Reduction of V(IV) with 2 × L, at a net charge of 0, to V(III), with a proton for each electron", "Reduction of V(IV) with n × fluoride, at a net charge of +2 − n, to V(III), with a proton for each electron", "Reduction of V(IV) with 2 × fluoride, at a net charge of q, to V(III), with a proton for each electron"], "method": {"solvent": "There are two models of the water, both inside a continuum. The fuller one gives each solute 12 explicit outer waters, beyond any that are bound to its centre. The other has no outer waters. The continuum has no hydrogen bonds, and hydrates small or highly charged ions too weakly, so without outer waters a reaction that neutralises charge is often too favourable by many powers of ten.", "structures": "The learned potential OrbMol-v2, with a cheap continuum and corrections from DFT, searched the number of bound waters, the donors, the protons' places, the shape and the conformation. The lowest forms were then relaxed in B3LYP-D4 by PySCF, in C-PCM water with SMD's radii, with def2-SVP on H to F, def2-TZVP on heavier atoms (less the main groups' f functions), and diffuse functions on N, chalcogens and halogens. They were ranked by their free energy in ωB97M-V, the main method, less 8 kJ/mol for each bound water, which is our estimate of its gain from outer waters. The lowest was given outer waters, as were any close second and any likely form with one or two more bound waters, which may last only among outer ones. The lowest of those was then taken, by that method and the potential's vibrations, or by DFT's own where those were in doubt. It's used in every method. The model with no outer waters uses the form from which that cluster was begun, which needn't be its own lowest. Except under its clusters, a species is described below as it is with no outer waters.", "outer_waters": "The learned potential searched about 250 arrangements of the outer waters on that form, and B3LYP-D4 relaxed the whole of the likeliest cluster in which the solute keeps its protons and ligands. Its vibrations are from one-sided differences of DFT's forces, less the potential's estimate of their anharmonic error. A solute X has the chemical potential of X(H₂O)₁₂, less that of (H₂O)₁₂ at a twelfth of the liquid's concentration. One minimum so stands for the liquid's many arrangements. Bound waters may come off as it relaxes, which leaves more than 12 outer ones, and those further ones are subtracted at water's own chemical potential. The solute's conformation isn't searched again among the waters, so it may keep an inner hydrogen bond that they would really open. A free ligand, or an ion with only water's ligands, usually has the mean of two or three independent searches. Any CCSD(T) value with outer waters is ωB97M-V's, plus what CCSD(T) changes in the reaction without them, in which each proton is for this counted as H₃O⁺ less H₂O. There is none if a species has another form among the waters.", "free_energies": "All methods share the terms for nuclear motion: a rigid rotor with B3LYP-D4's unscaled harmonic vibrations, from differences of its forces, with Grimme's free-rotor entropy for modes under about 100 cm⁻¹. Small imaginary wavenumbers, which waters' nearly free turns often give, count as real. The terms include the spin's multiplicity and the symmetry number, which for a complex and its clusters is that of its donors on the nearest ideal polyhedron, halved if it's chiral and its ligand isn't. A linear complex has the whole molecule's, if that is larger. Other forms, conformers and orbital degeneracy aren't counted. Solutes are at 1 mol/L, and water is the pure liquid.", "energies": "Final energies are single points by PySCF, in the def2-TZVPD basis with density fitting, in SMD's continuum of water at 25 °C, with SMD18's radii for Br and I and at least 2 Å for each metal. Elements past Kr have def2's scalar-relativistic core potentials, and there is no other relativity, no spin–orbit coupling and no counterpoise correction. The second continuum is C-PCM, with 1.2 times the van der Waals radii (1.32 Å for H, and at least 2.4 Å for metals) and no surface tensions. The values in a vacuum are on the same structures. There most ions with two or more negative charges don't bind their last electrons, which only the basis holds in. Open shells are unrestricted. Several fillings of the centre's open shell were tried where its levels lie close.", "water": "With outer waters, a water molecule's chemical potential is the step from (H₂O)₁₂ to (H₂O)₁₃, by the means of about 16 searches of each. Without them, it's that of one molecule in the continuum, at 55.34 mol/L.", "electrons": "The electron is at the standard hydrogen electrode, with H₂ gas at 1 bar calculated in the same method.", "properties": "Charges, spins and Wiberg's bond orders are of ωB97M-V's orbitals in SMD, in intrinsic atomic orbitals that are built on the free atoms' Hartree–Fock orbitals. The frontier levels are that calculation's too, where the lowest empty one is often a diffuse state, and the dipole is about the centre of mass.", "tests": "Of 464 species that were searched again with twice the starts, 13 came out over 14 kJ/mol lower with outer waters, which is 2.5 powers of ten in a constant, and 13 as much higher. The largest fall was 25 kJ/mol. Of 925 searches of outer waters on ions that had several, 1 ended over 25 kJ/mol above their middle one, or the lower of two. Such a stray is left out, but wouldn't be noticed in a complex with a ligand, which nearly always has only one. In 189 reactions with no outer waters, ωB97M-V/def2-QZVPPD was 2.9 kJ/mol from the main method on average (4.2% of their free energies' mean size). In 189 reactions with no outer waters, ωB97M-V by Psi4 was 0.9 kJ/mol from the main method on average (1.3% of their free energies' mean size).", "runs": "The runs below include those on rival forms, whose warnings needn't apply to the forms that are used."}, "results": [{"model": "with 12 outer waters", "equation": "[VOF₂(H₂O)₃] + H⁺ + e⁻ ⇌ [VF₂(OH)(H₂O)₃]", "known_error": "Against 76 potentials that were measured, or follow from measured constants, ωB97M-V's values with 12 outer waters were 0.20 V off on average (34% of their mean size), with a mean error of +0.12. The other methods' average misses were: PBE0-D3(BJ) 0.19, r²SCAN-D4 0.31, CCSD(T) 0.08 (on 12). Between like-charged cases that differ only in the ion or the ligand, the 104 changes were off by 35% of their measured mean size, and 96% of the 83 of 0.2 V or more had the right sign. Within one oxidation state, the 46 changes were off by 14% of their measured mean size, and 100% of the 35 of 0.2 V or more had the right sign. The check of ωB97M-V, whose marks were 0.3 V, 50% and 85%, was passed. For the 4 with this case's charges, the mean error was +0.08. For the 3 with this ion, the mean error was +0.43. Too few have this ligand to give an error for those.", "scatter": "Independent searches of one solute's outer waters scatter by about 6 kJ/mol, which here is a standard deviation of about 0.08 in the value.", "standard potential against the hydrogen electrode, in V": {"ωB97M-V": 0.67, "PBE0-D3(BJ)": 0.55, "r²SCAN-D4": 0.13}, "agreement": "The 3 methods agree in sign, and span 0.54, or 81% of ωB97M-V's value. They share the structures and the model of the water, whose errors aren't in that spread."}, {"model": "with no outer waters", "equation": "[VOF₂(H₂O)₃] + H⁺ + e⁻ ⇌ [VF₂(OH)(H₂O)₃]", "known_error": "Against 76 potentials that were measured, or follow from measured constants, ωB97M-V's values with no outer waters were 0.47 V off on average (83% of their mean size), with a mean error of +0.43. The other methods' average misses were: PBE0-D3(BJ) 0.36, r²SCAN-D4 0.27, LC-ωPBE-D3(BJ) 0.44, CCSD(T) 0.29 (on 12). Between like-charged cases that differ only in the ion or the ligand, the 104 changes were off by 29% of their measured mean size, and 99% of the 83 of 0.2 V or more had the right sign. Within one oxidation state, the 46 changes were off by 18% of their measured mean size, and 100% of the 35 of 0.2 V or more had the right sign. The check of ωB97M-V, whose marks were 0.3 V, 50% and 85%, was missed. For the 4 with this case's charges, the mean error was +0.25. For the 3 with this ion, the mean error was +0.51. Too few have this ligand to give an error for those.", "standard potential against the hydrogen electrode, in V": {"ωB97M-V": 0.54, "PBE0-D3(BJ)": 0.43, "r²SCAN-D4": -0.02, "LC-ωPBE-D3(BJ)": 0.51}, "agreement": "The 4 methods differ in sign, and span 0.56, or 104% of ωB97M-V's value. They share the structures and the model of the water, whose errors aren't in that spread.", "in_another_continuum": {"ωB97M-V in C-PCM": 0.53}}], "change_per_unit_of_pH_V": -0.059, "free_energy's_parts_kJ_per_mol, with H₂ as the reductant": {"ωB97M-V energy in a vacuum": -66.2, "ωB97M-V SMD solvation": -10.4, "B3LYP-D4 nuclear motion, with spin and symmetry": 24.6, "total with no outer waters": -52.1, "ωB97M-V change to the model with outer waters": -12.2, "total with 12 outer waters": -64.3}, "species": [{"species": "[VOF₂(H₂O)₃]", "spin": "doublet", "spins_tried": ["doublet"], "ωB97M-V_⟨S²⟩": 0.763, "coordination_number": 6, "shape": "distorted octahedral", "opposite_each_other": ["F and F", "H₂O and H₂O", "H₂O and O"], "bonds_to_the_centre": [{"donor": "F", "B3LYP-D4_lengths_Å": [1.881, 1.881], "ωB97M-V_bond_orders": [0.51, 0.51]}, {"donor": "O", "B3LYP-D4_lengths_Å": [1.595], "ωB97M-V_bond_orders": [2.02]}, {"donor": "H₂O", "B3LYP-D4_lengths_Å": [2.081, 2.082, 2.415], "ωB97M-V_bond_orders": [0.31, 0.31, 0.12]}], "ωB97M-V_charges_e": {"V": 1.48, "F, on average": -0.67, "O": -0.58, "H₂O, on average": 0.15}, "ωB97M-V_spin_on_the_centre": 1.08, "most_positive_proton": {"on": "O", "ωB97M-V_charge_e": 0.44, "B3LYP-D4_bond_length_Å": 0.972}, "ωB97M-V_levels_eV": {"highest filled": -9.583, "lowest empty": 0.583}, "ωB97M-V_dipole_D": 10.21, "ωB97M-V_SMD_solvation_energy_kJ_per_mol": -153.9, "B3LYP-D4_zero_point_energy_kJ_per_mol": 211.2, "symmetry_number": 2, "searched": {"relaxations by the learned potential": 132, "constitutions ranked by DFT": 12, "forms that DFT began to relax": 6}, "other_forms": [{"form": "[VOF₂(H₂O)₂]", "spin": "doublet", "shape": "trigonal bipyramidal", "donors": {"F": 2, "H₂O": 2, "O": 1}, "free_energy_above_it_with_no_outer_waters_kJ_per_mol": {"ωB97M-V": -7.9, "PBE0-D3(BJ)": -13.7, "r²SCAN-D4": -7.6, "LC-ωPBE-D3(BJ)": -12.7}}], "B3LYP-D4_harmonic_wavenumbers_cm⁻¹": "76 88 110 116 138 142 160 167 181 188 234 266 270 324 347 385 442 460 463 505 525 628 672 1013 1563 1574 1580 3735 3736 3766 3809 3810 3846", "B3LYP-D4_atoms_Å": "V 0.000 0.000 0.000; F 1.269 0.946 1.015; F -1.757 -0.534 -0.408; O 0.881 -0.744 -1.102; O -1.338 1.108 1.678; O 0.030 -1.478 1.465; O -0.368 1.761 -1.048; H -0.979 1.963 1.962; H -2.240 1.296 1.375; H -0.836 -1.845 1.712; H 0.473 -1.240 2.298; H -0.007 2.574 -0.655; H -1.300 1.946 -1.254", "forms_compared_with_outer_waters": {"about": "Each is from its own search, and as DFT left it. Their free energies are by ωB97M-V and the learned potential's vibrations, and are unsure by about 10 kJ/mol. ", "forms": [{"form": "[VOF₂(H₂O)₃]", "spin": "doublet", "shape": "octahedral", "donors": {"F": 2, "O": 1, "H₂O": 3}, "free_energy_kJ_per_mol": 0}, {"form": "[VOF₂(H₂O)₂]", "spin": "doublet", "shape": "trigonal bipyramidal", "donors": {"F": 2, "H₂O": 2, "O": 1}, "free_energy_kJ_per_mol": 19}]}, "its_clusters_with_outer_waters": [{"hydrogen_bonds_given_to_the_outer_waters": 4, "hydrogen_bonds_taken_from_them": 5, "ωB97M-V_charge_on_them_e": 0.1, "B3LYP-D4_bonds_to_the_centre_Å": {"F": [1.907, 1.927], "O": [1.59], "H₂O": [2.021, 2.052, 2.49]}, "ωB97M-V_chemical_potential_less_that_with_no_outer_waters_kJ_per_mol": -19.5}], "the_first_cluster's_B3LYP-D4_atoms_Å": "V 0.000 0.000 0.000; F 1.790 0.230 0.617; F -1.860 0.462 -0.203; O 0.101 -1.332 -0.863; O -0.148 2.105 1.322; O -0.435 -0.762 1.821; O 0.445 1.370 -1.462; H 0.422 2.774 0.907; H -1.041 2.481 1.284; H -1.237 -0.433 2.324; H 0.313 -0.793 2.491; H 1.036 2.140 -1.228; H -0.355 1.736 -1.920; O -2.456 0.158 3.284; H -2.966 0.761 2.688; H -3.085 -0.529 3.551; O 3.359 2.312 1.262; H 3.343 2.585 2.213; H 2.767 1.531 1.188; O 4.234 2.428 -2.479; H 4.743 2.024 -1.744; H 3.466 2.833 -2.027; O 1.354 -0.714 3.767; H 2.317 -0.750 3.549; H 1.173 0.228 3.982; O 2.084 3.385 -0.846; H 1.760 4.295 -0.774; H 2.556 3.180 0.003; O 5.435 1.300 -0.167; H 4.803 1.748 0.451; H 6.323 1.538 0.138; O -3.645 1.696 1.367; H -3.443 2.644 1.390; H -3.016 1.312 0.715; O 0.674 1.968 3.970; H 0.320 2.050 3.053; H -0.038 2.262 4.558; O 3.217 2.962 3.913; H 3.235 3.915 4.086; H 2.275 2.692 4.037; O -1.991 2.005 -2.431; H -2.252 1.487 -1.640; H -2.298 2.908 -2.255; O 4.140 -1.112 0.465; H 3.238 -0.732 0.400; H 4.720 -0.370 0.186; O 4.066 -0.809 3.208; H 4.406 0.084 3.371; H 4.162 -0.938 2.230"}, {"species": "[VF₂(OH)(H₂O)₃]", "spin": "triplet", "spins_tried": ["triplet"], "ωB97M-V_⟨S²⟩": 2.007, "coordination_number": 6, "shape": "octahedral", "opposite_each_other": ["F and F", "H₂O and H₂O", "H₂O and OH"], "bonds_to_the_centre": [{"donor": "F", "B3LYP-D4_lengths_Å": [1.891, 1.892], "ωB97M-V_bond_orders": [0.51, 0.51]}, {"donor": "OH", "B3LYP-D4_lengths_Å": [1.867], "ωB97M-V_bond_orders": [0.77]}, {"donor": "H₂O", "B3LYP-D4_lengths_Å": [2.131, 2.137, 2.236], "ωB97M-V_bond_orders": [0.27, 0.27, 0.2]}], "ωB97M-V_charges_e": {"V": 1.48, "F, on average": -0.68, "H₂O, on average": 0.14, "OH": -0.53}, "ωB97M-V_spin_on_the_centre": 1.96, "most_positive_proton": {"on": "O", "ωB97M-V_charge_e": 0.435, "B3LYP-D4_bond_length_Å": 0.972}, "ωB97M-V_levels_eV": {"highest filled": -8.843, "lowest empty": 0.576}, "ωB97M-V_dipole_D": 9.5, "ωB97M-V_SMD_solvation_energy_kJ_per_mol": -164.3, "B3LYP-D4_zero_point_energy_kJ_per_mol": 236.9, "symmetry_number": 2, "searched": {"relaxations by the learned potential": 132, "constitutions ranked by DFT": 6, "forms that DFT began to relax": 7}, "other_forms": [{"form": "[VF₂(OH)(H₂O)₂]", "spin": "triplet", "shape": "trigonal bipyramidal", "donors": {"F": 2, "H₂O": 2, "OH": 1}, "free_energy_above_it_with_no_outer_waters_kJ_per_mol": {"ωB97M-V": 6.1, "PBE0-D3(BJ)": -0.8, "r²SCAN-D4": 5.5, "LC-ωPBE-D3(BJ)": 0.6}}], "B3LYP-D4_harmonic_wavenumbers_cm⁻¹": "32i 64 84 107 128 139 141 167 188 212 220 222 265 320 335 368 402 434 456 486 509 555 596 598 638 714 1562 1580 1586 3745 3747 3757 3777 3818 3818 3835", "B3LYP-D4_atoms_Å": "V 0.000 0.000 0.000; F 1.846 -0.399 -0.110; F -1.674 0.765 -0.437; O 0.478 1.749 1.119; O -0.454 -0.943 1.546; O 0.515 1.036 -1.914; O -0.471 -1.735 -1.156; H 1.437 1.333 -1.974; H 1.399 2.051 1.051; H -0.357 -0.440 2.370; H 0.284 -2.149 -1.606; H -0.028 1.819 -2.098; H -0.069 2.530 0.934; H -1.144 -1.607 -1.844", "its_clusters_with_outer_waters": [{"hydrogen_bonds_given_to_the_outer_waters": 7, "hydrogen_bonds_taken_from_them": 8, "ωB97M-V_charge_on_them_e": 0.03, "B3LYP-D4_bonds_to_the_centre_Å": {"F": [1.926, 1.934], "OH": [1.891], "H₂O": [2.084, 2.122, 2.163]}, "ωB97M-V_chemical_potential_less_that_with_no_outer_waters_kJ_per_mol": -31.7}], "the_first_cluster's_B3LYP-D4_atoms_Å": "V 0.000 0.000 0.000; F 1.908 -0.258 0.068; F -1.819 0.591 -0.289; O 0.131 1.450 1.545; O -0.408 -1.364 1.245; O 0.543 1.522 -1.439; O -0.195 -1.331 -1.592; H 0.966 1.165 -2.273; H 1.077 1.582 1.809; H -0.626 -1.035 2.137; H 0.413 -2.113 -1.614; H -0.211 2.094 -1.710; H -0.184 2.359 1.276; H -1.113 -1.696 -1.727; O -2.815 -2.608 0.849; H -3.362 -1.854 1.148; H -1.897 -2.259 0.974; O 1.826 0.532 -3.560; H 2.339 -0.190 -3.112; H 1.225 0.076 -4.169; O 1.137 -3.559 1.141; H 0.541 -2.764 1.229; H 0.616 -4.305 1.474; O -0.489 3.944 0.730; H 0.420 4.062 0.381; H -1.031 3.772 -0.070; O -2.689 -2.300 -1.844; H -2.830 -2.491 -0.878; H -2.724 -3.163 -2.284; O -3.618 0.003 1.609; H -3.039 0.310 0.873; H -4.411 0.558 1.574; O -1.810 2.931 -1.525; H -2.113 2.084 -1.129; H -2.440 3.155 -2.226; O -1.524 0.239 3.500; H -0.938 0.807 2.959; H -2.343 0.182 2.962; O 3.195 -1.283 -2.042; H 2.833 -0.865 -1.227; H 2.739 -2.150 -2.045; O 2.858 1.695 1.714; H 2.803 2.435 1.071; H 2.785 0.901 1.144; O 2.115 3.523 -0.277; H 1.674 2.809 -0.793; H 2.650 4.019 -0.914; O 1.491 -3.460 -1.532; H 1.195 -4.267 -1.979; H 1.394 -3.627 -0.556"}], "run_times": ["a search by a learned potential (OrbMol-v2, with a cheap continuum), with single points and forces by B3LYP-D4 in C-PCM water in PySCF, 2 runs (13 to 14 atoms): 167 to 293 s each on 8 vCPUs (AMD EPYC, Intel Xeon).", "relaxation of the likeliest forms by B3LYP-D4 in C-PCM water, in PySCF, 2 runs (13 to 14 atoms): 278 to 753 s each on 8 vCPUs (AMD EPYC, Intel Xeon).", "a search by a learned potential (OrbMol-v2, with a cheap continuum), with single points by B3LYP-D4 in C-PCM water in PySCF (3 atoms): 18 s on 8 vCPUs (AMD EPYC).", "relaxation of the likeliest forms by B3LYP-D4 in C-PCM water, in PySCF (3 atoms): 17 s on 4 vCPUs (AMD EPYC).", "vibrations by B3LYP-D4 in C-PCM water, in PySCF, 4 runs (2 to 11 atoms): 5 to 288 s each on 4 vCPUs (AMD EPYC).", "def2-TZVPD single points in PySCF, in four functionals in SMD water, and in ωB97M-V also in C-PCM and a vacuum, 10 runs (2 to 14 atoms): 5 to 404 s each on 4 vCPUs (AMD EPYC).", "vibrations by B3LYP-D4 in C-PCM water, in PySCF, 2 runs (13 to 14 atoms): 199 to 202 s each on 16 vCPUs (AMD EPYC).", "a search of outer waters by a learned potential (OrbMol-v2, with a cheap continuum), 3 runs (46 to 50 atoms): 644 to 866 s each on 32 vCPUs (AMD EPYC, Intel Xeon).", "relaxation with outer waters by B3LYP-D4 in C-PCM water, in PySCF, 3 runs (46 to 50 atoms): 972 to 1,596 s each on 16 vCPUs (AMD EPYC, Intel Xeon).", "def2-TZVPD single points in PySCF, in three functionals in SMD water, 3 runs (46 to 50 atoms): 1,025 to 1,469 s each on 16 vCPUs (AMD EPYC).", "vibrations with outer waters by B3LYP-D4 in C-PCM water, in PySCF, 6 runs (49 to 50 atoms): 1,159 to 1,566 s each on 32 vCPUs (AMD EPYC, Intel Xeon).", "relaxation by B3LYP-D4 in C-PCM water, in PySCF (2 atoms): 17 s on 4 vCPUs (AMD EPYC)."]}